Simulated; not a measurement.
{"formula": "NbCo2Ru", "space_group": "P4/mmm", "property": "orbital make-up of the electronic states", "method": {"name": "r²SCAN, with Löwdin's projections of the states", "program": "our DFT code", "known_error": "In our tests on 61 crystals, our DFT code and VASP agreed within 0.05 eV on a centre and 1 point on a share nine times in ten, but another choice of orbitals often changes a share by 10 to 60% of itself, and typically moves a centre by 0.1 eV, or by 0.3 for an early metal's d and 0.7 for a metal's p."}, "notes": ["Our DFT code projects the states on free atoms' orbitals, made orthogonal by Löwdin's method, and our own script averages over energy, so counts and shares are approximate.", "A shell's centre is the mean energy of the middle 80% of its filled states, over all its element's atoms, and its marks are the means around their 10% and 90% points. Its count includes its share of the bonds, so a formally empty shell has one too.", "Energies are from the Fermi level, and states are counted down to −12 eV, or −17 for Nb 4d. A shell may have gaps between its marks, so its centre is a mean and needn't be a level. Weight in a distant band can pull a mark far out, and the centre too.", "Densities of states are of both spins, and are converged to about 5%, except beside narrow peaks and in dips. Those at the Fermi level are averaged over about 0.1 eV, so beside a steep edge they take in its tail.", "The rest of the states lies in shells that aren't named, such as most elements' outer s, or in no orbital, as between the atoms. Most metals' empty p shells aren't projected on, so their neighbours' counts and shares take in part of that weight.", "The remaining notes are on the crystal's structure and ground state.", "r²SCAN puts the magnetic metals Cr, Fe and Co too low in energy beside many of their compounds, so one that has been made can seem unstable, most of all where that element is among its competing phases.", "r²SCAN can give a metal moments that are too large, or that the real one lacks, and can choose the wrong order."], "structure": {"cell": {"a": 3.776, "c": 3.686}, "sites": [["Nb", "1a", 0, 0, 0], ["Co", "2e", 0, 0.5, 0.5], ["Ru", "1c", 0.5, 0.5, 0]], "relaxed_in": "r²SCAN", "starting_structure": "a calculated one from the Alexandria database"}, "values": {"filled_shells": {"Nb 4d": {"electrons_per_atom": 4.3, "centre_eV": -3.07, "lower_mark_eV": -5.2, "upper_mark_eV": -0.8}, "Co 3d": {"electrons_per_atom": 7.7, "centre_eV": -2.54, "lower_mark_eV": -4.4, "upper_mark_eV": -0.9}, "Ru 4d": {"electrons_per_atom": 7.4, "centre_eV": -2.92, "lower_mark_eV": -4.9, "upper_mark_eV": -0.8}}, "states_at_the_fermi_level_per_eV_per_atom": 0.58, "mean_states_per_eV_per_atom_in_ranges_from_the_fermi_level": {"−1.5 to 0 eV": 1.07, "−0.3 to 0 eV": 0.69, "0 to 0.3 eV": 0.52, "0 to 1.5 eV": 0.82}, "shares_at_the_fermi_level_percent": {"Co 3d": 43, "Ru 4d": 31, "Nb 4d": 14, "the rest": 13}, "states_at_the_fermi_level_per_eV_per_atom_of_its_element": {"Nb 4d": 0.32, "Co 3d": 0.49, "Ru 4d": 0.71}}, "ground_state": {"method": "r²SCAN", "program": "our DFT code", "energy_above_hull_meV_per_atom": 61, "magnetic_order": "antiferromagnetic"}, "notes_on_the_results": {"notes": ["Within 1.5 eV of the Fermi level the density of states, per eV and atom and averaged over about 0.1 eV, is highest (1.71) at the upper end of that range. Within 1.5 eV of the Fermi level it is lowest (0.37) at +1.05 eV."]}, "run_times": {"this_property": ["Our DFT code, r²SCAN single point with density of states (8 atoms, 500 k-points, 2,601-point k-mesh for the density of states, spin-polarised): 37 s on 16 vCPUs (AMD EPYC)."]}}